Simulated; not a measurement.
{"formula": "Na3VO4·3H2O", "space_group": "R3", "property": "band gap under pressure", "method": {"name": "r²SCAN, from cells of slightly less and more volume with the shape and atoms relaxed, at 0 K", "program": "dft", "known_error": "In our tests of r²SCAN on nine mostly stiff crystals without moments, the gap's dE/d ln V was on average 1.0 eV from the measured one and its dE/dP 7 meV per GPa, though a soft crystal's error per GPa can be many times that."}, "notes": ["The remaining notes are on the crystal's structure and ground state.", "In a chromate or an alkali metal's vanadate, the gap in r²SCAN can be too wide, as four were by 15 to 23% in our tests."], "caution": "Some of these results are doubtful; see the notes after them.", "values": {"gap_slope_with_pressure_meV_per_GPa": 7.7, "gap_slope_with_log_volume_eV": -0.36, "least_direct_gap_slope_with_log_volume_eV": -0.39, "hydrostatic_bulk_modulus_GPa": 46.8}, "structure": {"cell": {"a": 8.438, "c": 7.711}, "sites": [["Na", "9b", 0.0188, 0.2317, 0], ["V", "3a", 0, 0, 0.5888], ["O", "3a", 0, 0, 0.8089], ["O", "9b", 0.0831, 0.2171, 0.5048], ["O", "9b", 0.1243, 0.6891, 0.8624], ["H", "9b", 0.0145, 0.6748, 0.1863], ["H", "9b", 0.0371, 0.8336, 0.3049]], "relaxed_in": "r²SCAN", "starting_structure": "a calculated one from the Materials Project"}, "ground_state": {"method": "r²SCAN", "program": "dft", "energy_above_hull_meV_per_atom": 0, "band_gap_eV": 4.43, "magnetic_order": "none"}, "notes_on_the_results": {"notes": ["With 2% less and more volume (steps of 0.02 in ln V), and the shape and atoms relaxed, the pressure changes by +0.99 and −0.88 GPa, which is a bulk modulus of 46.8 GPa. Each 1% of volume changes a by 0.37% and c by 0.25%.", "The r²SCAN gap changes by +8 meV when squeezed and by −7 meV when stretched, so dE/d ln V is −0.36 eV and dE/dP is 7.7 meV per GPa.", "The least direct gap changes by +8 meV when squeezed and by −8 meV when stretched, so its dE/d ln V is −0.39 eV and its dE/dP is 8.3 meV per GPa.", "A slope of under 1 eV in the volume is within the method's error, so even its sign is unsure."]}, "run_times": {"this_property": ["r²SCAN relaxation in a fixed cell, 5 runs (17 atoms, 275 k-points): from 9 s (2 steps) to 23 s (6 steps) on 16 vCPUs (AMD EPYC), summing to 74 s.", "r²SCAN single point with band energies, 3 runs (17 atoms, bands at 30 k-points): from 10 s (81 k-points) to 12 s (4×4×4 k-mesh) on 4 vCPUs (AMD EPYC), summing to 32 s.", "Together these used 22 vCPU-minutes."]}}